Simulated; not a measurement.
{"formula": "Y4Fe3In16", "space_group": "P4/mmm", "property": "electric field gradients and quadrupole couplings", "method": {"name": "r²SCAN", "program": "dft", "known_error": "In our tests on 74 crystals, none a known magnet or with a U, 83 quadrupole couplings lay typically 10% from the measured ones, but small ones can be far off, and in four salts with nearly degenerate d orbitals Fe's Mössbauer splittings were mostly 1.6 to 3 times too large."}, "notes": ["The gradients are for atoms at rest. Vzz is the tensor's principal value of largest size. A coupling is the size of eQVzz/h, for the isotope's tabulated quadrupole moment Q (Stone, IAEA, INDC(NDS)-0833, 2021). A site's number counts its element's sites in the structure's order.", "Spin–orbit coupling is left out, which can move the gradients at and beside In. In our tests it moved some heavy elements' by next to nothing, and Bi's in Bi₂Se₃ by over half.", "The remaining notes are on the crystal's structure and ground state.", "r²SCAN puts the magnetic metals Cr, Fe and Co too low in energy beside many of their compounds, so one that has been made can seem unstable, most of all where that element is among its competing phases.", "r²SCAN can give a metal moments that are too large, or that the real one lacks, and can choose the wrong order."], "caution": "Some of these results are doubtful; see the notes after them.", "structure": {"cell": {"a": 6.59, "c": 12.205}, "sites": [["Y", "4i", 0, 0.5, 0.1912], ["Fe", "1a", 0, 0, 0], ["Fe", "2e", 0, 0.5, 0.5], ["In", "2g", 0, 0, 0.2133], ["In", "2h", 0.5, 0.5, 0.1961], ["In", "4j", 0.2755, 0.2755, 0], ["In", "8r", 0.2513, 0.2513, 0.3796]], "relaxed_in": "r²SCAN", "starting_structure": "a guess, made by putting other elements into a known structure and scaling its cell"}, "values": {"sites": {"Y": {"Vzz_1e21_V_per_m2": 1.66, "asymmetry": 0.8}, "Fe1": {"Vzz_1e21_V_per_m2": -1.14, "asymmetry": 0.0}, "Fe2": {"Vzz_1e21_V_per_m2": 1.79, "asymmetry": 0.89}, "In1": {"Vzz_1e21_V_per_m2": -1.36, "asymmetry": 0.28, "Vzz_axis": "along c (towards a neighbouring Fe)", "isotope": "115In", "quadrupole_coupling_size_MHz": 25.4, "highest_NQR_line_MHz": 4.21}, "In2": {"Vzz_1e21_V_per_m2": 11.1, "asymmetry": 0.03, "Vzz_axis": "along c", "isotope": "115In", "quadrupole_coupling_size_MHz": 207, "highest_NQR_line_MHz": 34.6}, "In3": {"Vzz_1e21_V_per_m2": 3.67, "asymmetry": 0.25, "Vzz_axis": "along c", "isotope": "115In", "quadrupole_coupling_size_MHz": 68.5, "highest_NQR_line_MHz": 11.4}, "In4": {"Vzz_1e21_V_per_m2": 17.1, "asymmetry": 0.28, "Vzz_axis": "at right angles to c", "isotope": "115In", "quadrupole_coupling_size_MHz": 320, "highest_NQR_line_MHz": 53.0}}}, "ground_state": {"method": "r²SCAN", "program": "dft", "energy_above_hull_meV_per_atom": 75, "magnetic_order": "antiferromagnetic"}, "notes_on_the_results": {"notes": ["At In1, a coarser mesh of k-points changes the gradient by 8%.", "At In3, a coarser mesh of k-points changes the gradient by 7%.", "By Löwdin's projections, In2's p orbital along the axis of Vzz holds 0.58 electrons, and the two across it 0.75 each on average; In3's p orbital along the axis of Vzz holds 0.72 electrons, and the two across it 0.73 each on average; In4's p orbital along the axis of Vzz holds 0.55 electrons, and the two across it 0.79 each on average. These counts move charge from anions to cations, so they compare only between sites with like neighbours, and to about 0.03 electron. In our tests such counts followed large changes of a gradient, but not always those of about 10%.", "At Y, Fe1 and Fe2, a coarser mesh of k-points may change the gradient by up to a quarter, or by 0.04 × 10²¹ V/m² where it is small.", "The gradients are those of the magnetic state, whose order, uneven filling of the orbitals or slight distortion can give a site a gradient or an asymmetry that the structure's symmetry forbids. Where it makes a site's atoms differ, the largest is given. Vzz runs from +1.49 to +1.66 at Y. An NQR line leaves out the hyperfine field of that order, which would split it.", "Where the asymmetry is near 1, Vzz's sign and axis say little.", "The remaining notes are on the crystal's structure and ground state.", "In its magnetic order, a distortion shifts atoms by up to 0.02 Å, which is averaged out in the structure that is given."]}, "run_times": {"this_property": ["r²SCAN single point with electric field gradients, 2 runs (46 atoms, spin-polarised): 3.0 min (128 k-points) and 6.6 min (50 k-points) on 16 vCPUs.", "r²SCAN single point (46 atoms, 98 k-points, spin-polarised): 11 min on 16 vCPUs (Intel Xeon).", "Together these used 5.6 vCPU-hours."]}}